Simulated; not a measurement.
{"material": "amorphous La₂O₃", "defect": "Cd in place of La", "method": "These results are calculated by density functional theory, in the hybrid HSE06 unless a key names another functional. The film is modelled by 6 periodic cells, with no surface, which were chosen from 9 for a low energy and a wide gap. First the learned potential PET-MAD-S 1.6 quenched them from the melt at about 400 K/ps, with springs to keep hot anions from pairing. r²SCAN then aged each by keeping whichever of over 100 local disturbances lowered it, and r²SCAN+rVV10 relaxed it to zero stress. Plain r²SCAN then relaxed its atoms once more. Each site is a random La atom of a cell. The film only relaxes about the defect, and isn't melted or annealed with it, so an impurity that was there during growth may be bonded otherwise. Our plane-wave PAW DFT code relaxed each charge at fixed volume and spin, first in r²SCAN (500 eV) from distorted starts and from the neighbouring charges' structures, and then in HSE06 (450 eV) from the best of those, at Γ. Spin–orbit coupling and zero-point motion are left out. Charged cells have Kumagai and Oba's correction, and vertical levels that of Gake et al., both in our own code, with the film's dielectric constants from perturbation theory in r²SCAN, at Γ in one to three of its cells.", "known_error": "In our tests, mostly on vacancies, H and main-group guests in oxides and nitrides, a site's thermodynamic level in HSE06 moved by 0.05 eV in VASP at the same structures (root mean square), by 0.2 in a cell four times as large, and by 0.2 with 60% more starts, which moved a mean of six sites by 0.1. Most hardly moved, and a few by 1 eV or more. Those starts moved HSE06's vertical levels by 0.4 eV, and formation energies in both HSE06 and r²SCAN by 0.2, apart from two sites in Si₃N₄. Where we compared them, HSE06's gaps of such cells lay from about 1.5 eV under measured ones (SiO₂ and AlN) to about 1 over (Nb₂O₅), so whether a level near an edge is in a real film's gap isn't settled.", "check_against_measurements": "In HSE06, eleven vertical levels in amorphous oxides were 0.9 eV from measured absorption, photoemission and detrapping energies (root mean square), which misses our bar of 0.6, though an absorption also has the attraction that these leave out. The error in a change was 1.2 eV, against 2.1 for predicting none. HSE06's thermodynamic levels in two silicate glasses failed against redox potentials in melts: under 80% of pairs were in order, and changes were worse than predicting none. A melt compensates each charge and these cells don't, and the errors follow the defect's charge, by about 1 eV for each unit.", "definitions": "A level is the Fermi level at which two relaxed charges are equal in energy, whatever barrier lies between them. A vertical level keeps the atoms of its first charge, and has no attraction between electron and hole. Each method's edges are its own highest filled and lowest empty levels of the same cell with nothing added. They can be tail states, and they and the film's own traps can lie on the miscoordinated atoms that a fast quench leaves. U is the level at which a charge gains an electron less that at which it loses one. It is given only at sites where every carrier is on or beside the defect, and the spin on the Cd changes in both steps with no bond between anions made or broken, so its mean needn't be the difference of the mean levels. A carrier counts as spread if under about half of it lies in a sphere of 15 atoms' volume. So small a cell can't hold a shallow, hydrogen-like state. A state with no unpaired electron is spin-restricted. Each method has its own state of each charge, which is the lowest that it found, except that one with a spread carrier has to be 0.7 eV lower to count, and one with a carrier trapped elsewhere 0.5 eV. Charges that weren't tried can be lower, as the film itself can trap further carriers. A bond is any contact within 0.45 Å of the covalent radii's sum that no third atom bridges at over 80°. Formation energies have the Fermi level at the method's own valence edge, and exchange atoms with hcp Cd and double hcp La. They leave out what the glass itself gained, where undoing the defect shows a gain. If the Cd held all the change, its formal valence would be the charge plus 3. An atom's spin or share is that in its Voronoi cell.", "charges_tried": ["0", "−1"], "site": "1 of 6", "place_angstrom": [10.21, 0.74, 4.25], "bonds_of_the_La_that_was_there_in_r2scan": "O at 2.36, O at 2.38, O at 2.40, O at 2.52, O at 2.55, O at 2.56, O at 2.88 Å", "the_host_cells_atoms_by_number_of_bonds_in_r2scan": {"La": {"5": 2, "6": 22, "7": 17, "8": 1}, "O": {"3": 2, "4": 44, "5": 15, "6": 2}}, "structure_before_relaxing_made_from_the_r2scan_host": {"lattice_angstrom": [[12.027, 0.23, 0.23], [0.225, 12.414, -0.317], [0.245, -0.328, 12.133]], "positions_angstrom": {"La1": [8.21, 11.82, 6.51], "La2": [6.06, 0.1, 10.28], "La3": [2.31, 11.12, 9.7], "La4": [4.23, 10.18, 3.52], "La5": [5.82, 3.58, 11.82], "La6": [10.24, 11.91, 10.28], "La7": [8.06, 4.83, 2.61], "La8": [2.68, 5.59, 10.48], "La9": [1.64, 2.22, 10.28], "La10": [10.46, 7.85, 5.32], "La11": [8.44, 8.94, 8.68], "La12": [3.69, 0.41, 1.14], "La13": [8.68, 6.9, 11.78], "La14": [6.08, 7.59, 5.55], "La15": [1.89, 1.33, 4.78], "La16": [4.69, 2.47, 7.89], "La17": [1.86, 6.72, 3.96], "La18": [10.92, 2.04, 8.06], "La19": [7.89, 3.05, 5.91], "La20": [10.48, 9.98, 0.78], "La21": [12.02, 8.44, 9.94], "La22": [5.65, 0.74, 4.33], "La23": [6.44, 10.21, 0.36], "La24": [6.69, 5.4, 8.74], "La25": [4.8, 11.11, 6.89], "La26": [12.77, 10.44, 3.64], "La27": [10.15, 3.08, 11.61], "La28": [5.02, 7.0, 1.94], "La29": [11.16, 4.2, 4.68], "La30": [8.05, 9.98, 3.64], "La31": [2.45, 8.18, 7.1], "La32": [12.13, 0.87, 1.32], "La33": [2.09, 3.74, 1.67], "La34": [11.43, 6.48, 1.63], "La35": [10.75, 5.68, 8.29], "La36": [7.64, 1.15, 1.41], "La37": [1.79, 4.49, 6.97], "La38": [4.96, 8.41, 9.93], "La39": [-0.36, 10.62, 6.63], "La40": [4.68, 4.27, 4.52], "La41": [2.13, 8.89, 0.52], "O42": [6.67, 15.31, 3.55], "O43": [10.18, 0.83, 12.66], "O44": [6.18, 3.08, 9.66], "O45": [8.02, 11.68, 11.45], "O46": [12.71, 5.19, 3.24], "O47": [3.74, 9.72, 8.36], "O48": [10.08, 10.51, 5.04], "O49": [8.19, 8.41, 5.53], "O50": [3.61, -0.27, 5.23], "O51": [4.93, 5.98, 10.16], "O52": [11.24, 11.61, 2.31], "O53": [4.13, 9.05, 5.65], "O54": [0.99, 9.72, 8.24], "O55": [7.79, 3.27, 0.75], "O56": [0.81, 8.76, 5.38], "O57": [8.37, 9.17, 1.33], "O58": [9.26, 3.05, 3.93], "O59": [9.66, 4.15, 6.99], "O60": [2.84, 3.67, 8.86], "O61": [6.36, 1.2, 6.61], "O62": [0.34, 0.31, 9.21], "O63": [3.15, 6.08, 5.79], "O64": [12.26, -0.14, 5.5], "O65": [0.18, 1.83, 3.12], "O66": [6.65, 5.93, 0.74], "O67": [6.82, 10.91, 8.23], "O68": [5.76, 1.3, 12.34], "O69": [12.46, 2.97, 6.36], "O70": [11.65, 3.73, 9.54], "O71": [9.92, 6.11, 3.69], "O72": [10.47, 8.05, 7.76], "O73": [12.19, 3.25, 0.33], "O74": [6.25, 5.93, 3.83], "O75": [5.4, -0.7, 2.39], "O76": [9.75, 11.13, 8.1], "O77": [3.37, 2.08, 2.91], "O78": [2.57, 8.07, 10.4], "O79": [2.37, 11.26, 1.96], "O80": [3.37, 2.91, 5.96], "O81": [1.17, 6.3, 8.57], "O82": [11.95, 6.03, 6.03], "O83": [6.0, 8.74, 3.21], "O84": [3.52, 5.35, 2.78], "O85": [7.18, 8.46, 10.69], "O86": [1.92, 6.2, 12.65], "O87": [3.96, 0.41, 8.9], "O88": [8.23, 12.45, 3.33], "O89": [9.57, 5.42, 0.74], "O90": [2.79, 8.46, 2.81], "O91": [9.47, 1.61, 9.86], "O92": [2.41, 12.83, 11.41], "O93": [6.44, 10.93, 5.06], "O94": [6.06, 4.38, 6.74], "O95": [6.32, 7.57, 7.95], "O96": [8.83, 6.16, 9.56], "O97": [11.71, 8.67, 2.54], "O98": [3.4, 3.55, 11.76], "O99": [4.47, 8.76, 0.38], "O100": [9.95, 9.49, 10.46], "O101": [0.57, 10.22, 11.31], "O102": [11.13, 7.52, 11.95], "O103": [4.73, -1.43, 11.38], "O104": [9.4, 1.2, 6.42], "Cd105": [10.21, 0.74, 4.25]}}, "gap_in_hse06_ev": 4.92, "gap_in_r2scan_ev": 3.86, "levels": [{"charges": "0/−1", "above_valence_edge_in_hse06_ev": 0.77, "below_conduction_edge_in_hse06_ev": 4.15, "above_valence_edge_in_r2scan_ev": 0.18, "notes_on_hse06": ["Here the spin changes on the atoms beside the Cd, and hardly on the Cd itself."]}], "vertical_levels": [{"from_charge": "0", "to_charge": "−1", "above_valence_edge_in_hse06_ev": 2.31, "below_conduction_edge_in_hse06_ev": 2.62}], "states_in_hse06": [{"charge": "0", "unpaired_electrons": 1, "carriers": "on or beside the defect", "lowest_of_the_charges_tried_at_fermi_levels": "below 0.77 eV", "formation_energy_in_r2scan_ev": 7.24, "bonds_of_the_added_Cd": "O at 2.17, O at 2.17, O at 2.25, O at 2.47 Å", "atoms_with_most_spin": [{"atom": "O58", "spin": 0.61, "from_the_added_atom_angstrom": 3.0, "bonds": "La at 2.47, La at 2.50, La at 2.54, La at 3.18 Å"}, {"atom": "O42", "spin": 0.36, "from_the_added_atom_angstrom": 4.2, "bonds": "La at 2.47, La at 2.53, La at 2.54, La at 2.68, La at 3.00 Å"}], "other_minima": [{"uncorrected_energy_over_this_in_hse06_ev": 0.19, "unpaired_electrons": 1}], "unpaired_electrons_tried_in_either_method": [1], "starts": {"HSE06": 3, "r²SCAN": 8}, "largest_force_ev_per_angstrom": 0.025, "relaxed_positions_of_atoms_that_moved_over_0.15_angstrom": {"La4": [4.16, 10.25, 3.64], "La6": [10.23, 12.09, 10.17], "La7": [8.05, 4.96, 2.54], "La11": [8.45, 9.11, 8.72], "La12": [3.64, 0.53, 1.22], "La18": [11.04, 1.98, 7.86], "La26": [12.68, 10.56, 3.58], "La27": [10.05, 3.25, 11.41], "La32": [11.98, 1.21, 1.46], "La33": [2.07, 3.9, 1.71], "La36": [7.76, 1.29, 1.41], "La38": [5.02, 8.25, 9.98], "La41": [2.08, 8.71, 0.45], "O42": [6.99, 15.34, 3.41], "O43": [10.16, 1.04, 12.48], "O46": [12.69, 5.43, 3.24], "O47": [3.81, 9.7, 8.49], "O48": [10.17, 10.36, 4.95], "O50": [3.75, -0.19, 5.36], "O52": [11.15, 11.8, 2.25], "O55": [7.78, 3.38, 0.62], "O58": [9.13, 3.05, 3.67], "O59": [9.75, 4.08, 6.88], "O65": [0.55, 2.32, 2.97], "O70": [11.72, 3.65, 9.38], "O72": [10.33, 7.91, 7.87], "O73": [12.1, 3.41, 0.23], "O75": [5.23, -0.76, 2.45], "O77": [3.63, 2.27, 3.0], "O78": [2.66, 7.85, 10.32], "O79": [2.33, 11.72, 2.44], "O88": [8.13, 12.35, 3.23], "O91": [9.48, 1.67, 9.62], "O92": [2.24, 12.83, 11.54], "O96": [8.86, 5.57, 9.81], "O97": [11.86, 8.84, 2.18], "O100": [10.06, 9.67, 10.4], "O101": [0.79, 9.92, 11.34], "O102": [10.97, 7.53, 11.85], "O103": [4.69, -1.28, 11.52], "O104": [9.48, 1.18, 6.23], "Cd105": [9.99, 0.24, 4.34]}}, {"charge": "−1", "unpaired_electrons": 0, "lowest_of_the_charges_tried_at_fermi_levels": "above 0.77 eV", "formation_energy_in_r2scan_ev": 7.42, "correction_included_in_hse06_ev": 0.12, "bonds_of_the_added_Cd": "O at 2.19, O at 2.20, O at 2.22, O at 2.33 Å", "unpaired_electrons_tried_in_either_method": [0], "starts": {"HSE06": 1, "r²SCAN": 7}, "largest_force_ev_per_angstrom": 0.03, "relaxed_positions_of_atoms_that_moved_over_0.15_angstrom": {"La4": [4.13, 10.24, 3.63], "La6": [10.26, 12.1, 10.13], "La10": [10.4, 7.78, 5.45], "La11": [8.45, 9.13, 8.72], "La12": [3.59, 0.5, 1.21], "La17": [1.88, 6.84, 4.05], "La18": [11.0, 1.97, 7.82], "La20": [10.42, 10.09, 0.64], "La24": [6.75, 5.24, 8.74], "La26": [12.51, 10.63, 3.61], "La27": [10.02, 3.25, 11.38], "La32": [11.95, 1.22, 1.42], "La33": [2.06, 3.89, 1.71], "La38": [5.01, 8.24, 9.97], "La41": [2.08, 8.73, 0.47], "O43": [10.13, 1.01, 12.44], "O44": [6.09, 2.95, 9.68], "O46": [12.68, 5.45, 3.22], "O48": [10.26, 10.2, 4.92], "O50": [3.72, -0.2, 5.35], "O51": [5.0, 5.83, 10.16], "O52": [11.03, 11.89, 2.28], "O58": [9.35, 3.03, 3.71], "O64": [12.39, -0.15, 5.68], "O65": [0.54, 2.3, 2.95], "O70": [11.72, 3.64, 9.35], "O72": [10.31, 7.9, 7.93], "O73": [12.07, 3.37, 0.19], "O75": [5.18, -0.76, 2.41], "O77": [3.54, 2.23, 2.95], "O78": [2.67, 7.87, 10.33], "O79": [2.26, 11.67, 2.41], "O86": [1.79, 6.13, 12.52], "O88": [8.08, 12.39, 3.19], "O91": [9.46, 1.69, 9.6], "O92": [2.22, 12.81, 11.5], "O95": [6.42, 7.46, 8.01], "O96": [8.86, 5.47, 9.88], "O97": [11.87, 8.88, 2.14], "O100": [10.08, 9.71, 10.38], "O101": [0.79, 9.92, 11.34], "O102": [10.89, 7.54, 11.86], "O103": [4.63, -1.33, 11.48], "O104": [9.44, 1.19, 6.19], "Cd105": [9.84, 0.78, 4.08]}}]}